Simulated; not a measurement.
{"formula": "C6H16O4SSn", "space_group": "P-1", "property": "relaxed structure and formation energy", "method": {"name": "r²SCAN+rVV10", "program": "dft", "known_error": "On molecular and organic crystals with hydrogen in our tests, none with a Hubbard U, it put 14 formation energies 0.1 eV per atom below their measured enthalpies, and made volumes 5% too small, on average. Its competing phases and elements may have used any of our builds. Put on one zero, their energies agreed within 0.13 meV per atom in nine of ten, but about one magnetic run in fifty ended in another state."}, "notes": ["The values with spin–orbit coupling rest on a further run, with no atom moved. All the others leave it out.", "The hull is built from a list of measured and predicted phases of these elements, in the same method. Most of those were relaxed by a learned potential and then loosely by DFT, which in a few left the potential's cell as it was.", "The formation energy leaves out zero-point energy, which matters with so much hydrogen.", "An organic compound can lie far above the hull and still keep, since its bonds change only over high barriers.", "The groups are judged by their atoms' distances, and leave out bonds to metals.", "A label such as H1 counts that element's sites, in the structure's order.", "Our list of phases has no other structure of this formula, so none was compared.", "The gap in r²SCAN+rVV10 is typically 20 to 30% too narrow, by our tests."], "values": {"formation_energy_eV_per_atom": -0.443, "energy_above_hull_meV_per_atom": 148, "cohesive_energy_eV_per_atom": 4.07, "band_gap_eV": 5.13, "gap_is_direct": false, "least_direct_gap_eV": 5.23, "density_g_per_cm3": 1.94, "volume_Å3_per_atom": 9.28, "magnetic_order": "none", "formation_energy_with_spin_orbit_eV_per_atom": -0.442, "band_gap_with_spin_orbit_eV": 5.14, "least_direct_gap_with_spin_orbit_eV": 5.23, "covalent_groups_of_non_metals_per_formula_unit": {"C2H5O": 1, "C2H5O3S": 1, "CH3": 2}, "dimensions_of_bonding": 1, "is_polar": false, "nearest_neighbours_Å": {"H–C": 1.09, "C–O": 1.43, "O–S": 1.45, "Sn–C": 2.11}, "neighbours": {"Sn": "2 C at 2.11 Å and 4 O at 2.14 to 2.38 Å", "H1, H2, H3, H4, H5, H6, H7, H8, H9, H10, H11, H12, H13, H14, H15 and H16": "1 C at 1.09 to 1.10 Å", "C1": "2 H at 1.09 and 1.10 Å (108° apart), 1 O at 1.43 Å and 1 C at 1.51 Å (O–C–C 111°)", "C2 and C4": "3 H at 1.09 Å and 1 Sn at 2.11 Å", "C3": "2 H at 1.09 Å (109° apart), 1 C at 1.52 Å and 1 S at 1.77 Å (C–C–S 112°)", "C5 and C6": "3 H at 1.09 Å and 1 C at 1.51 to 1.52 Å", "O1": "1 C at 1.43 Å and 2 Sn at 2.14 and 2.15 Å", "O2 and O4": "1 S at 1.48 Å and 1 Sn at 2.31 to 2.38 Å (S–O–Sn 126 to 145°)", "O3": "1 S at 1.45 Å", "S": "3 O (1 at 1.45 and 2 at 1.48 Å) and 1 C at 1.77 Å"}, "shortest_distances_of_other_pairs_Å": {"Sn–Sn": 3.44}, "lowest_mixture_of_other_formulas": [{"formula": "CH4", "space_group": "I-43m", "share_of_atoms": 0.446, "formation_energy_eV_per_atom": -0.258, "structure_is_from": "the Materials Project"}, {"formula": "H2O", "space_group": "R-3", "share_of_atoms": 0.321, "formation_energy_eV_per_atom": -1.067, "structure_is_from": "the Materials Project"}, {"formula": "C", "share_of_atoms": 0.125}, {"formula": "SnO2", "space_group": "P4_2/mnm", "share_of_atoms": 0.054, "formation_energy_eV_per_atom": -1.953, "structure_is_from": "the Materials Project"}, {"formula": "SnS2", "space_group": "P-3m1", "share_of_atoms": 0.054, "formation_energy_eV_per_atom": -0.521, "structure_is_from": "the Materials Project"}], "energy_above_that_mixture_meV_per_atom": 148}, "measured": ["Measured at 150 K: a = 7.502 Å, b = 8.361 Å, c = 8.973 Å, α = 76.61°, β = 88.69° and γ = 86.03° (Shankar et al., Inorganic Chemistry, 2011; COD 4324415). The relaxed volume is 4.9% smaller. In the measured cell, the relaxed fractional coordinates put every atom but H within 0.19 Å of its measured place, and every H within 0.44 Å. A measured place of H is often rough, above all where it was found with X-rays, which hardly see H and put it too near the atom that it is bonded to.", "Measured: volume 9.75 Å³/atom (150 K, diffraction)."], "structure": {"cell": {"a": 7.405, "b": 8.246, "c": 8.753, "alpha": 76.55, "beta": 89.25, "gamma": 88.69}, "sites": [["Sn", "2i", 0.0039, 0.2131, 0.4764], ["H", "2i", 0.0189, 0.8466, 0.8662], ["H", "2i", 0.025, 0.066, 0.8396], ["H", "2i", 0.2326, 0.4144, 0.0274], ["H", "2i", 0.2461, 0.7778, 0.3022], ["H", "2i", 0.25, 0.2232, 0.9664], ["H", "2i", 0.303, 0.6261, 0.4772], ["H", "2i", 0.2856, 0.1922, 0.2889], ["H", "2i", 0.2856, 0.3896, 0.3396], ["H", "2i", 0.3048, 0.9239, 0.9701], ["H", "2i", 0.342, 0.8417, 0.4658], ["H", "2i", 0.3588, 0.0537, 0.7831], ["H", "2i", 0.3458, 0.8343, 0.8077], ["H", "2i", 0.3636, 0.2073, 0.4777], ["H", "2i", 0.4506, 0.5445, 0.8142], ["H", "2i", 0.4633, 0.3585, 0.747], ["H", "2i", 0.4466, 0.6367, 0.0686], ["C", "2i", 0.0875, 0.9588, 0.8038], ["C", "2i", 0.2546, 0.7532, 0.4295], ["C", "2i", 0.262, 0.3584, 0.9281], ["C", "2i", 0.2681, 0.2563, 0.3841], ["C", "2i", 0.2866, 0.9424, 0.8434], ["C", "2i", 0.443, 0.4091, 0.8506], ["O", "2i", 0.062, 0.9795, 0.6384], ["O", "2i", 0.0916, 0.6104, 0.7552], ["O", "2i", 0.0866, 0.634, 0.1252], ["O", "2i", 0.122, 0.3603, 0.6559], ["S", "2i", 0.0805, 0.426, 0.7966]], "relaxed_in": "r²SCAN+rVV10", "before_relaxation": {"source": "a measured one from the Crystallography Open Database", "space_group": "P-1", "cell": {"a": 7.502, "b": 8.361, "c": 8.973, "alpha": 76.61, "beta": 88.69, "gamma": 86.03}, "sites": [["Sn", "2i", 0.0093, 0.2086, 0.4788], ["H", "2i", 0.0238, 0.8508, 0.8535], ["H", "2i", 0.0254, 0.0462, 0.8337], ["H", "2i", 0.241, 0.4166, 0.0069], ["H", "2i", 0.2464, 0.7786, 0.3246], ["H", "2i", 0.2666, 0.2428, 0.9603], ["H", "2i", 0.2707, 0.6174, 0.4611], ["H", "2i", 0.2895, 0.1819, 0.3086], ["H", "2i", 0.2933, 0.3518, 0.3615], ["H", "2i", 0.2929, 0.9133, 0.9477], ["H", "2i", 0.3339, 0.7896, 0.4826], ["H", "2i", 0.335, 0.0329, 0.7858], ["H", "2i", 0.3346, 0.8384, 0.801], ["H", "2i", 0.3563, 0.1818, 0.4767], ["H", "2i", 0.4314, 0.5322, 0.8022], ["H", "2i", 0.4584, 0.3575, 0.7577], ["H", "2i", 0.4667, 0.6203, 0.0832], ["C", "2i", 0.0822, 0.9506, 0.7989], ["C", "2i", 0.2441, 0.737, 0.436], ["C", "2i", 0.2606, 0.3636, 0.9195], ["C", "2i", 0.2722, 0.2345, 0.3953], ["C", "2i", 0.2783, 0.9322, 0.8367], ["C", "2i", 0.4364, 0.4125, 0.8422], ["O", "2i", 0.0573, 0.9744, 0.6353], ["O", "2i", 0.0748, 0.6025, 0.7458], ["O", "2i", 0.0814, 0.6372, 0.1271], ["O", "2i", 0.1224, 0.3492, 0.6602], ["S", "2i", 0.0774, 0.4215, 0.7923]]}}, "notes_on_the_results": {"notes": ["DFT reaches this structure both by itself and after a learned potential has taken the relaxation's first steps. No distortion of lower symmetry was looked for, except any that an order of spins or orbitals brings, so the crystal may be unstable against one.", "Through its 4 O, Sn shares an edge with 1 Sn, and corners with 2 S. Through its 3 O, S shares corners with 2 Sn. That count leaves out C.", "The strongest bonds, judged by their lengths, form chains, and the shortest contact between those is H–H at 2.25 Å. Between atoms other than H it is O–O at 3.29 Å.", "The formation energy is relative to grey Sn, H₂ molecules, graphite, O₂ molecules and orthorhombic S₈.", "The relaxed crystal is itself among the listed phases, and the Materials Project or the COD lists a sample in its space group.", "No moments survive from a start with parallel spins.", "The band gap is indirect, from the zone-boundary point k = (0, 0.5, 0) to Γ. The least direct gap lies at Γ. Here k is in the reciprocal axes of the conventional cell."]}, "run_times": {"relaxation_and_ground_state": ["The learned potential PET-MAD, first guess at the structure, which DFT may not use (56 atoms): 45 s on 4 vCPUs (AMD EPYC).", "r²SCAN+rVV10 single point, 3 runs (56 atoms, 18 k-points): from 7 s to 14 s (spin-polarised) on 16 vCPUs (AMD EPYC), summing to 32 s.", "r²SCAN+rVV10 relaxation, 3 runs (56 atoms): from 18 s (12 k-points, 10 steps) to 32 s (18 k-points, 14 steps) on 16 vCPUs (AMD EPYC), summing to 70 s.", "r²SCAN+rVV10 single point with band energies, 3 runs (56 atoms, 18 k-points): from 8 s (bands at 15 k-points) to 27 s (bands at 107 k-points) on 16 vCPUs (AMD EPYC), summing to 47 s.", "r²SCAN+rVV10+SOC single point with band energies (56 atoms, 18 k-points, bands at 12 k-points): 26 s on 16 vCPUs (AMD EPYC).", "Together these used 50 vCPU-minutes."]}}